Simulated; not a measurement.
{"formula": "InS", "space_group": "Pnnm", "property": "quasiparticle band gap", "method": {"name": "G₀W₀ from r²SCAN, without phonons or spin–orbit coupling, but for the values that name the coupling", "program": "dft", "known_error": "In our tests on 16 semiconductors with heavy atoms, none an oxide, G₀W₀ from r²SCAN missed the measured band gap by 0.2 eV on average without spin–orbit coupling, and by 0.13 with it."}, "notes": ["For the gap with spin–orbit coupling, each band edge is moved as the coupling moves it in r²SCAN.", "The DFT code gives the quasiparticle levels, and our own scripts extrapolate them in plane waves and k-points and interpolate them onto a denser mesh of k-points.", "Coordinates of k are in the reciprocal axes of the conventional cell."], "caution": "The crystal's structure or ground state is in some doubt; see the notes after the results.", "structure": {"cell": {"a": 4.706, "b": 10.657, "c": 3.964}, "sites": [["In", "4g", 0.124, 0.1194, 0], ["S", "4g", 0.0419, 0.6552, 0]], "relaxed_in": "r²SCAN", "starting_structure": "a measured one from the Crystallography Open Database"}, "values": {"band_gap_eV": 2.37, "gap_type": "indirect", "valence_top_at": "near k = (0.34, 0, 0)", "conduction_bottom_at": "near k = (0, 0.27, 0)", "least_direct_gap_eV": 2.68, "least_direct_gap_at": "near k = (0, 0.25, 0)", "numerical_error_eV": 0.07, "quasiparticle_weight_at_valence_top": 0.76, "quasiparticle_weight_at_conduction_bottom": 0.79, "gap_between_the_same_states_in_r²SCAN_eV": 1.79, "gap_between_the_same_states_with_bare_exchange_eV": 7.1, "band_gap_with_spin_orbit_eV": 2.37, "least_direct_gap_with_spin_orbit_eV": 2.68}, "measured": ["The measured band gap is 1.9 eV, an indirect gap, at room temperature, by optical measurements, on a single crystal, taken here to be of the form with space group Pnnm (quoted by Kushwaha et al., arXiv:1309.7485, 2013).", "The measured least direct gap is 2.58 eV, at 10 K, by electroreflectance, on a single crystal (quoted by Kushwaha et al., arXiv:1309.7485, 2013).", "A measured gap includes the effects of vibrations and of spin–orbit coupling, which usually narrow it, and an optical one is lower again by the exciton's binding. Where the gap is indirect, a value that isn't said to be direct or indirect may be the lowest direct gap.", "Measured: band gap 2.07 eV (orthorhombic, 4.2 K).", "Measured: band gap 1.9 eV (orthorhombic).", "Measured: band gap 1.9 eV (single crystal, 300 K, optical measurements).", "Measured: smallest direct gap 2.58 eV (orthorhombic, single crystal, 10 K, optical absorption)."], "ground_state": {"method": "r²SCAN", "program": "dft", "energy_above_hull_meV_per_atom": 0, "band_gap_eV": 1.79, "magnetic_order": "none"}, "notes_on_the_results": {"notes": ["On 64 k-points, with the screening and the empty bands cut off at 100 eV, G₀W₀'s gap is an unconverged 2.30 eV. Extrapolating the mesh, from 32 and 64 points, changes that by +0.01 eV. Extrapolating the basis, by runs with harder PAW files and cutoffs of up to 260 eV on a coarser mesh, and by a remainder that is fitted to higher cutoffs in small cells, changes it by +0.06 eV. An edge lies between the mesh's points, where the correction is interpolated. The numerical error is about ±0.07 eV, mostly from the basis.", "Spin–orbit coupling changes r²SCAN's gap by under 0.02 eV.", "The remaining notes are on the crystal's structure and ground state.", "Its volume ends 7% larger than in the measured structure from which it began, which is beyond the usual error."]}, "run_times": {"this_property": ["G₀W₀@r²SCAN quasiparticle energies with their ground state, 4 runs (8 atoms): from 29 s (4 k-points, 489 bands, 100 eV screening cutoff) to 5.5 min (32 k-points, 489 bands, 100 eV screening cutoff) on 4 vCPUs (Intel Xeon), summing to 11 min.", "G₀W₀@r²SCAN quasiparticle energies with their ground state, 2 runs (8 atoms): 2.4 min (4 k-points, 1,947 bands, 260 eV screening cutoff) and 9.2 min (64 k-points, 489 bands, 100 eV screening cutoff) on 16 vCPUs.", "r²SCAN single point with band energies, 2 runs (8 atoms, 48 k-points): 5 s (bands at 5 k-points) and 7 s (bands at 20 k-points) on 4 vCPUs (Intel Xeon).", "r²SCAN+SOC single point with band energies (8 atoms, 48 k-points, with a search for the band edges): 1.7 min on 16 vCPUs (Intel Xeon).", "Together these used 4.3 vCPU-hours."]}}